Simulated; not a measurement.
{"property": "hyperfine couplings of a paramagnetic defect, as ESR and ENDOR would see them", "host": "wurtzite AlN", "formula": "AlN", "defect": "Y on a site of Al next to a vacancy of Al", "symbol": "Y_Al–v_Al", "charge": 0, "spin_S": "3/2", "method": "Every coupling is calculated by DFT, and not measured, in the plane-wave PAW program VASP 6.6.1 (a patched build), with the tensors as in Szász, Hornos, Marsman and Gali (Phys. Rev. B 88, 075202). Each is under its method's name: the screened hybrid HSE06; DD-PBE0, an unscreened hybrid with a share of 1/ε∞ = 0.236 of exact exchange (with ε∞ from r²SCAN in our DFT code); the meta-GGA r²SCAN; or the GGA PBEsol. With less exact exchange a trapped carrier tends to spread further. The cell has 160 sites, on r²SCAN's lattice from our DFT code, with the Γ point alone, a cutoff of 400 eV and the PAW files Al_GW, N and Y_sv. The starting structure and the spin came from an earlier search over sites, shapes and spins, in r²SCAN and HSE06 in our DFT code. HSE06 relaxed it at that spin, aiming at forces under 0.05 eV/Å. Each method was then made self-consistent at that one structure and spin, from HSE06's orbitals. To show the one k-point's error, which is probably smaller in the hybrids, PBEsol was also run on a 2×2×2 Monkhorst–Pack mesh. The contact term includes VASP's perturbative term for the core's polarisation at N, which VASP finds with a GGA's potential in every method. It leaves out the frozen core's polarisation at Al and Y. No zero-field splitting is given, since this method can't give one for spins on heavier atoms or on separate anions. The calculation is scalar-relativistic, with no spin–orbit coupling, and so has no g shift and no orbital term. It has no vibrations either. Nuclear spins, moments and abundances are from EasySpin's table, after Stone (IAEA INDC(NDS)-0658 and 0650).", "lab_check": "For nuclei other than transition-metal guests' own, the method passed its check against 73 measured couplings of 45 centres: HSE06's median error in a coupling's size was 7%, with 65 within 30%. DD-PBE0's was 7%, r²SCAN's 10% and PBEsol's 19%. HSE06's median error in 16 measured quadrupole couplings' sizes was 8%, and 58 of 71 centres had the point group of their source's model. Signs weren't checked, and many of the measured values were read from abstracts or from others' tables. Another 8 measured centres have no finished calculation.", "known_error": "In tests in HSE06 on a few centres, the largest coupling of the atom with the most spin changed by up to 7% in a cell twice as large (5 centres, in SiC, AlN, Si₃N₄ and HfO₂), by up to 3% with a higher cutoff and finer grids (9 centres), and by under 1% when relaxed further (10). In the first two of those tests, weaker couplings changed by up to 11% and 6%. All of those were at the Γ point. For five more centres in smaller cells of InGaZnO₄, In₂O₃ and ZnO, three of them at a mean-value point, the higher cutoff and finer grids changed none by over 4%. In narrower gaps the spin reaches further, and the errors are larger: for Se⁺ in Si, in PBEsol, 512 sites on a mesh changed the nearest Si's coupling by about 20%, and a weaker one by over a factor of two. Each PAW file was tested on a few small radicals or free ions, against all-electron X2C in PySCF in the same functional, with the coupling's operator by our own code. Each isotope below has VASP's error in a for the worst test with s-like spin, and for the worst with pure p or d spin, whose a comes from polarisation alone, where there was such a test. Those errors are percentages of the all-electron HSE06 value, and a positive one lies on the side away from zero. With p or d spin, much of r²SCAN's and PBEsol's difference from HSE06 in a is this error in the core's treatment, so b and the atoms' spins compare the functionals more fairly. The field gradients weren't tested in that way. Quadrupole couplings of B, Zn, Ga, Ge and In may be somewhat off. Searching 61 defects again, with three times the random moves, found a lower state at 7 of their 183 stable charges (4%).", "definitions": "Couplings are for H = S·A·I, with the state's whole spin S, and include the sign of the isotope's magnetic moment. The isotropic part a is the contact term. The axial part b is half of the dipolar principal value of largest size, so an axial tensor has a + 2b along its axis and a − b across it. At g = 2, 28.0 MHz splits a line by 1 mT. Vzz is the electric field gradient's principal value of largest size, and η is |Vxx − Vyy|/|Vzz|. In the methods other than HSE06, b and Vzz are from the principal values whose axes lie nearest to HSE06's. An atom's spin is the net spin, in electrons, of all the space that is nearer to it than to any other atom, so a vacancy's is shared among its neighbours. The parts by angular momentum are those within its PAW sphere, which misses much of a diffuse orbital and can take in some of a neighbour's. Places are in Å from the defect's middle. They and the axes are in the Cartesian frame of the primitive cell below. A small v is a vacancy.", "notes": ["Another state, with Sz = 1/2, was relaxed too, and in HSE06 lies 0.09 eV above this one. That one has opposed spins, and so is a mixture of spin states, whose own energies usually lie further apart.", "The quadrupole coupling of Al may be somewhat too small, through its PAW file."], "structure_in_HSE06": {"in_words": "One Y lies 0.37 Å from a 4-fold site of Al, with 5 N at 2.15 to 2.61 Å. A 4-fold site of Al is empty, 2.74 Å from the Y.", "atoms_as_element_x_y_z_spin": ["Y 0.74 -0.43 1.07 0.00", "N 0.96 -0.55 -1.53 0.19", "N -1.12 0.66 0.99 0.79", "N -2.50 -0.58 -1.72 0.82", "N 2.61 0.59 0.74 0.00", "N -0.75 2.48 -1.72 0.82", "N 0.80 -2.57 0.74 0.00", "N 0.79 -0.45 3.38 0.01"]}, "spin_on_all_atoms_by_element": {"HSE06": {"Al": 0.02, "N": 2.98, "Y": 0.0}, "DD-PBE0": {"Al": 0.02, "N": 2.98, "Y": 0.0}, "r²SCAN": {"Al": 0.01, "N": 2.99, "Y": 0.0}, "PBEsol": {"Al": 0.07, "N": 2.93, "Y": 0.01}, "PBEsol on the mesh": {"Al": 0.07, "N": 2.92, "Y": 0.01}}, "isotopes": {"⁸⁹Y": {"I": "1/2", "γ/2π_MHz/T": -2.095, "natural_abundance_percent": 100.0, "tests_on_radicals": {"with pure d spin": "none", "with s-like spin": {"all_electron_a_in_HSE06_MHz": -782, "VASP's_error_percent": {"HSE06": 3, "r²SCAN": 4, "PBEsol": 3}}, "VASP's_error_in_b_in_HSE06_percent": 8}}, "¹⁴N": {"I": "1", "γ/2π_MHz/T": 3.078, "Q_barn": 0.02044, "natural_abundance_percent": 99.632, "tests_on_radicals": {"with s-like spin": {"all_electron_a_in_HSE06_MHz": 127, "VASP's_error_percent": {"HSE06": 2, "r²SCAN": 13, "PBEsol": 5}}, "with pure p spin": {"all_electron_a_in_HSE06_MHz": 26.2, "VASP's_error_percent": {"HSE06": 6, "r²SCAN": 67, "PBEsol": 22}}, "VASP's_error_in_b_in_HSE06_percent": 3}}, "²⁷Al": {"I": "5/2", "γ/2π_MHz/T": 11.103, "Q_barn": 0.1466, "natural_abundance_percent": 100.0, "tests_on_radicals": {"with s-like spin": {"all_electron_a_in_HSE06_MHz": 640, "VASP's_error_percent": {"HSE06": -1, "r²SCAN": -5, "PBEsol": 0}}, "with pure p spin": {"all_electron_a_in_HSE06_MHz": -118, "VASP's_error_percent": {"HSE06": 4, "r²SCAN": 11, "PBEsol": -4}}, "VASP's_error_in_b_in_HSE06_percent": 0}}}, "about_the_shells": "No symmetry was imposed on the runs. The approximate point group has those of the crystal's operations that keep the nearby atoms within 0.07 Å (0.2 Å in a flexible network, if its bonds match), and the main spins and their couplings within 15%, in HSE06 or on a mesh if one was run. Spins and tensors are averaged over it, since the supercell and its k-point often have less symmetry than the defect. Where they split like nuclei by more than that, the group found is too low. A shell is the nuclei of one element that lie about as far from the defect's middle and whose principal values match within about 5% of the largest, by symmetry or by chance. Its values are their mean, and its place, neighbours and axis are those of one of them. Only the defect's own atoms, those with the most spin and the most strongly coupled are given, and none that lies nearly as close to the defect's image in the next cell. The values are for one frozen structure, whose spin can be gathered on fewer atoms than ESR finds. A real centre that hops or tunnels between like distortions shows their average, and one on another of the host's sites may differ.", "approximate_point_group": "Cs", "shells": [{"nucleus": "⁸⁹Y", "count": 1, "role": "the defect's own", "place_Å": "0.74 -0.43 1.07", "from_the_nearest_atom_with_the_most_spin_Å": 4.28, "neighbours": "5 N at 2.15 to 2.61 Å", "spin_on_each_atom": {"HSE06": 0.0, "DD-PBE0": 0.001, "r²SCAN": 0.0, "PBEsol": 0.006, "PBEsol on the mesh": 0.005}, "spin_in_its_sphere_in_HSE06": {"s": -0.001, "p": 0.002, "d": 0.001, "f": 0.005}, "isotropic_a_MHz": {"HSE06": 1.94, "DD-PBE0": 1.93, "r²SCAN": 1.75, "PBEsol": 2.23, "PBEsol on the mesh": 2.01}, "axial_b_MHz": {"HSE06": -0.58, "DD-PBE0": -0.58, "r²SCAN": -0.63, "PBEsol": -0.54, "PBEsol on the mesh": -0.48}, "principal_values_in_HSE06_MHz": [2.53, 2.51, 0.78], "axis_of_b_in_HSE06": "0.79 -0.46 -0.40"}, {"nucleus": "¹⁴N", "count": 2, "role": "the one with the most spin in HSE06", "place_Å": "-2.50 -0.58 -1.72", "neighbours": "3 Al at 1.87 to 1.89 Å", "spin_on_each_atom": {"HSE06": 0.823, "DD-PBE0": 0.821, "r²SCAN": 0.79, "PBEsol": 0.704, "PBEsol on the mesh": 0.708}, "spin_in_its_sphere_in_HSE06": {"s": 0.021, "p": 0.514}, "isotropic_a_MHz": {"HSE06": 9.63, "DD-PBE0": 9.46, "r²SCAN": 16.9, "PBEsol": 7.06, "PBEsol on the mesh": 7.14}, "core's_part_of_a_in_HSE06_MHz": -12.3, "axial_b_MHz": {"HSE06": 12.3, "DD-PBE0": 12.3, "r²SCAN": 12.0, "PBEsol": 10.4, "PBEsol on the mesh": 10.4}, "principal_values_in_HSE06_MHz": [34.3, -2.75, -2.62], "axis_of_b_in_HSE06": "0.83 0.46 0.32", "quadrupole_coupling_eQVzz/h_MHz": {"HSE06": 5.43, "DD-PBE0": 5.43, "r²SCAN": 5.19, "PBEsol": 4.49, "PBEsol on the mesh": 4.53}, "η_in_HSE06": 0.02}, {"nucleus": "¹⁴N", "count": 1, "place_Å": "-1.12 0.66 0.99", "from_the_nearest_atom_with_the_most_spin_Å": 3.29, "neighbours": "2 Al at 1.82 Å and 1 Y at 2.16 Å", "spin_on_each_atom": {"HSE06": 0.787, "DD-PBE0": 0.784, "r²SCAN": 0.743, "PBEsol": 0.646, "PBEsol on the mesh": 0.647}, "spin_in_its_sphere_in_HSE06": {"s": 0.018, "p": 0.486}, "isotropic_a_MHz": {"HSE06": 7.93, "DD-PBE0": 7.79, "r²SCAN": 14.7, "PBEsol": 6.11, "PBEsol on the mesh": 6.16}, "core's_part_of_a_in_HSE06_MHz": -11.5, "axial_b_MHz": {"HSE06": 11.6, "DD-PBE0": 11.6, "r²SCAN": 11.2, "PBEsol": 9.39, "PBEsol on the mesh": 9.4}, "principal_values_in_HSE06_MHz": [31.1, -3.7, -3.6], "axis_of_b_in_HSE06": "0.23 -0.13 0.97", "quadrupole_coupling_eQVzz/h_MHz": {"HSE06": 6.22, "DD-PBE0": 6.22, "r²SCAN": 5.91, "PBEsol": 5.16, "PBEsol on the mesh": 5.18}, "η_in_HSE06": 0.37}, {"nucleus": "¹⁴N", "count": 1, "place_Å": "0.96 -0.55 -1.53", "from_the_nearest_atom_with_the_most_spin_Å": 3.46, "neighbours": "3 Al at 1.87 to 1.90 Å and 1 Y at 2.61 Å", "spin_on_each_atom": {"HSE06": 0.189, "DD-PBE0": 0.192, "r²SCAN": 0.245, "PBEsol": 0.314, "PBEsol on the mesh": 0.31}, "spin_in_its_sphere_in_HSE06": {"s": 0.008, "p": 0.133}, "isotropic_a_MHz": {"HSE06": 5.4, "DD-PBE0": 5.3, "r²SCAN": 7.8, "PBEsol": 5.41, "PBEsol on the mesh": 5.69}, "core's_part_of_a_in_HSE06_MHz": -3.18, "axial_b_MHz": {"HSE06": 3.09, "DD-PBE0": 3.14, "r²SCAN": 3.91, "PBEsol": 4.7, "PBEsol on the mesh": 4.64}, "principal_values_in_HSE06_MHz": [11.6, 2.38, 2.22], "axis_of_b_in_HSE06": "0.84 -0.48 -0.24", "quadrupole_coupling_eQVzz/h_MHz": {"HSE06": 0.63, "DD-PBE0": 0.65, "r²SCAN": 1.08, "PBEsol": 1.58, "PBEsol on the mesh": 1.57}, "η_in_HSE06": 0.53}, {"nucleus": "²⁷Al", "count": 2, "place_Å": "-2.36 3.17 -1.04", "from_the_nearest_atom_with_the_most_spin_Å": 1.88, "neighbours": "4 N at 1.87 to 1.88 Å", "spin_on_each_atom": {"HSE06": 0.001, "DD-PBE0": 0.001, "r²SCAN": -0.002, "PBEsol": 0.002, "PBEsol on the mesh": 0.003}, "spin_in_its_sphere_in_HSE06": {"s": -0.003, "p": -0.005, "d": 0.005}, "isotropic_a_MHz": {"HSE06": -9.47, "DD-PBE0": -9.41, "r²SCAN": -9.55, "PBEsol": -7.92, "PBEsol on the mesh": -7.53}, "axial_b_MHz": {"HSE06": 0.39, "DD-PBE0": 0.39, "r²SCAN": 0.3, "PBEsol": 0.35, "PBEsol on the mesh": 0.34}, "principal_values_in_HSE06_MHz": [-9.95, -9.77, -8.69], "axis_of_b_in_HSE06": "0.88 -0.28 -0.39", "quadrupole_coupling_eQVzz/h_MHz": {"HSE06": 2.76, "DD-PBE0": 2.76, "r²SCAN": 2.6, "PBEsol": 2.74, "PBEsol on the mesh": 2.69}, "η_in_HSE06": 1.0}, {"nucleus": "²⁷Al", "count": 2, "place_Å": "0.87 3.14 -1.04", "from_the_nearest_atom_with_the_most_spin_Å": 1.87, "neighbours": "4 N at 1.87 to 1.89 Å", "spin_on_each_atom": {"HSE06": 0.0, "DD-PBE0": 0.0, "r²SCAN": -0.002, "PBEsol": 0.002, "PBEsol on the mesh": 0.002}, "spin_in_its_sphere_in_HSE06": {"s": -0.003, "p": -0.005, "d": 0.004}, "isotropic_a_MHz": {"HSE06": -9.43, "DD-PBE0": -9.37, "r²SCAN": -9.63, "PBEsol": -7.89, "PBEsol on the mesh": -7.84}, "axial_b_MHz": {"HSE06": 0.38, "DD-PBE0": 0.39, "r²SCAN": 0.3, "PBEsol": 0.34, "PBEsol on the mesh": 0.35}, "principal_values_in_HSE06_MHz": [-9.92, -9.7, -8.66], "axis_of_b_in_HSE06": "0.91 0.18 0.36", "quadrupole_coupling_eQVzz/h_MHz": {"HSE06": -3.31, "DD-PBE0": -3.31, "r²SCAN": -3.18, "PBEsol": -3.24, "PBEsol on the mesh": -3.17}, "η_in_HSE06": 0.61}, {"nucleus": "²⁷Al", "count": 2, "place_Å": "-0.81 2.39 1.46", "from_the_nearest_atom_with_the_most_spin_Å": 3.19, "neighbours": "4 N at 1.82 to 1.89 Å", "spin_on_each_atom": {"HSE06": 0.001, "DD-PBE0": 0.001, "r²SCAN": -0.001, "PBEsol": 0.003, "PBEsol on the mesh": 0.003}, "spin_in_its_sphere_in_HSE06": {"s": -0.003, "p": -0.005, "d": 0.005}, "isotropic_a_MHz": {"HSE06": -8.94, "DD-PBE0": -8.88, "r²SCAN": -8.89, "PBEsol": -6.75, "PBEsol on the mesh": -6.73}, "axial_b_MHz": {"HSE06": 0.38, "DD-PBE0": 0.38, "r²SCAN": 0.29, "PBEsol": 0.35, "PBEsol on the mesh": 0.36}, "principal_values_in_HSE06_MHz": [-9.53, -9.12, -8.18], "axis_of_b_in_HSE06": "0.20 0.96 0.21", "quadrupole_coupling_eQVzz/h_MHz": {"HSE06": 4.29, "DD-PBE0": 4.3, "r²SCAN": 4.24, "PBEsol": 4.42, "PBEsol on the mesh": 4.43}, "η_in_HSE06": 0.65}, {"nucleus": "²⁷Al", "count": 2, "place_Å": "-2.29 -0.47 -3.60", "from_the_nearest_atom_with_the_most_spin_Å": 1.89, "neighbours": "4 N at 1.87 to 1.89 Å", "spin_on_each_atom": {"HSE06": 0.003, "DD-PBE0": 0.003, "r²SCAN": 0.001, "PBEsol": 0.005, "PBEsol on the mesh": 0.005}, "spin_in_its_sphere_in_HSE06": {"s": -0.003, "p": -0.004, "d": 0.004}, "isotropic_a_MHz": {"HSE06": -8.28, "DD-PBE0": -8.23, "r²SCAN": -8.45, "PBEsol": -6.92, "PBEsol on the mesh": -6.97}, "axial_b_MHz": {"HSE06": 0.41, "DD-PBE0": 0.41, "r²SCAN": 0.35, "PBEsol": 0.39, "PBEsol on the mesh": 0.39}, "principal_values_in_HSE06_MHz": [-8.82, -8.57, -7.46], "axis_of_b_in_HSE06": "-0.37 -0.19 0.91", "quadrupole_coupling_eQVzz/h_MHz": {"HSE06": 4.09, "DD-PBE0": 4.08, "r²SCAN": 3.74, "PBEsol": 3.44, "PBEsol on the mesh": 3.41}, "η_in_HSE06": 0.52}], "agreement_between_methods": {"about": "Each is against HSE06. The overlap is 1 − Σ|s − s′|/Σ(|s| + |s′|) over all atoms, and is 1 where their spins are the same. The counts and the mean are over the shells above that have a principal value of 5 MHz or more in HSE06, and the mean is of the changes' sizes, in the principal value whose axis lies nearest to that of HSE06's largest. DD-PBE0 has nearly HSE06's share of exact exchange in this host, so their agreement is little test.", "DD-PBE0": {"overlap_of_the_atoms'_spins": 1.0, "shells_with_the_same_sign_of_a": "7 of 7", "same_strongest_shell": true, "mean_change_in_the_largest_principal_value_percent": 1}, "r²SCAN": {"overlap_of_the_atoms'_spins": 0.96, "shells_with_the_same_sign_of_a": "7 of 7", "same_strongest_shell": true, "mean_change_in_the_largest_principal_value_percent": 11}, "PBEsol": {"overlap_of_the_atoms'_spins": 0.87, "shells_with_the_same_sign_of_a": "7 of 7", "same_strongest_shell": true, "mean_change_in_the_largest_principal_value_percent": 19}}, "host_crystal": {"space_group": "P6_3mc", "primitive_cell_Å": ["3.1071 0.0000 0.0000", "-1.5536 2.6908 0.0000", "0.0000 0.0000 4.9789"], "supercell_matrix": [[-4, 0, 0], [1, -2, 2], [2, 5, 0]], "nearest_image_Å": 12.4}, "run_times": ["a rough start in PBEsol or PBEsol+U, an HSE06 relaxation, and the couplings in HSE06 and then in the three other methods, and in PBEsol on a mesh, in VASP (159 atoms): 3,456 s on 16 vCPUs (AMD EPYC).", "a rough start in PBEsol or PBEsol+U and an HSE06 relaxation of the other state, in VASP (159 atoms): 902 s on 16 vCPUs (AMD EPYC)."]}